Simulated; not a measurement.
{"formula": "Ti3AuGa2", "space_group": "P4/mmm", "property": "Bader charges", "method": {"name": "r²SCAN, with Bader's analysis of the density", "program": "our DFT code", "known_error": "In our tests on over 100 crystals, our DFT code's and VASP's mean charges of an element differed by 0.01 e in the median, and by about 0.3 e at most, in perchlorates, where our DFT code's match a calculation with all the electrons."}, "notes": ["Sites are numbered by element in the order of the structure's list, and are given only where an element's atoms differ by 0.05 e or more.", "A Bader charge is not an oxidation state: in a salt it's usually smaller, and in an alloy it also counts how the atoms share the space.", "Our own script averages the atoms' charges, and gives any maximum of the density on a bond between two like atoms of a non-metal or metalloid to those atoms.", "Electrons between the atoms, as in an electride, count as an atom's unless the density has a maximum there.", "The values leave out spin–orbit coupling.", "The remaining notes are on the crystal's structure and ground state.", "r²SCAN can give a metal moments that are too large, or that the real one lacks, and can choose the wrong order."], "caution": "The crystal's structure or ground state is in some doubt; see the notes after the results.", "structure": {"cell": {"a": 2.841, "c": 11.819}, "sites": [["Ti", "1a", 0, 0, 0], ["Ti", "2g", 0, 0, 0.3266], ["Au", "1d", 0.5, 0.5, 0.5], ["Ga", "2h", 0.5, 0.5, 0.1643]], "relaxed_in": "r²SCAN", "starting_structure": "a calculated one from the Alexandria database"}, "values": {"mean_charges_e": {"Ti": 1.07, "Au": -1.21, "Ga": -1.0}, "charges_of_unlike_sites_e": {"Ti1": 0.95, "Ti2": 1.13}, "mean_basin_volumes_Å3": {"Ti": 11.7, "Au": 21.8, "Ga": 19.3}}, "ground_state": {"method": "r²SCAN", "program": "our DFT code", "energy_above_hull_meV_per_atom": 17, "magnetic_order": "antiferromagnetic"}, "notes_on_the_results": {"notes": ["The remaining notes are on the crystal's structure and ground state.", "In its magnetic order, a distortion shifts atoms by up to 0.02 Å, which is averaged out in the structure that is given."]}, "run_times": {"this_property": ["Our DFT code, r²SCAN single point with Bader charges (24 atoms, 288 k-points, spin-polarised): 1.7 min on 16 vCPUs (AMD EPYC)."]}}